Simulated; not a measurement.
{"formula": "Sr3MnHf2O9", "space_group": "P-3m1", "property": "Bader charges", "method": {"name": "r²SCAN+U (U = 1.7 eV on Mn), with Bader's analysis of the density", "program": "our DFT code", "known_error": "In our tests on over 100 crystals, our DFT code's and VASP's mean charges of an element differed by 0.01 e in the median, and by about 0.3 e at most, in perchlorates, where our DFT code's match a calculation with all the electrons."}, "notes": ["Sites are numbered by element in the order of the structure's list, and are given only where an element's atoms differ by 0.05 e or more.", "A Bader charge is not an oxidation state: in a salt it's usually smaller, and in an alloy it also counts how the atoms share the space.", "Our own script averages the atoms' charges, and gives any maximum of the density on a bond between two like atoms of a non-metal or metalloid to those atoms.", "The values leave out spin–orbit coupling.", "The remaining notes are on the crystal's structure and ground state.", "In our tests on oxides, the gap in r²SCAN with a U missed measured ones by 0.5 eV on average, and was about as often too wide as too narrow.", "r²SCAN+U can choose the wrong magnetic order, or give one to a crystal that really has none."], "structure": {"cell": {"a": 5.658, "c": 6.942}, "sites": [["Sr", "1a", 0, 0, 0], ["Sr", "2d", "1/3", "2/3", 0.3374], ["Mn", "1b", 0, 0, 0.5], ["Hf", "2d", "1/3", "2/3", 0.8236], ["O", "3e", 0.5, 0, 0], ["O", "6i", 0.1594, 0.8406, 0.6571]], "relaxed_in": "r²SCAN+U (U = 1.7 eV on Mn)", "starting_structure": "a calculated one from the Alexandria database"}, "values": {"mean_charges_e": {"Sr": 1.63, "Mn": 2.05, "Hf": 2.66, "O": -1.36}, "charges_of_unlike_sites_e": {"O1": -1.42, "O2": -1.33}, "mean_basin_volumes_Å3": {"Sr": 16.3, "Mn": 6.5, "Hf": 9.5, "O": 13.1}}, "ground_state": {"method": "r²SCAN+U", "program": "our DFT code", "energy_above_hull_meV_per_atom": 18, "magnetic_order": "antiferromagnetic"}, "run_times": {"this_property": ["Our DFT code, r²SCAN+U single point with Bader charges (30 atoms, 144 k-points, spin-polarised): 83 s on 16 vCPUs (AMD EPYC)."]}}